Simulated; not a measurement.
{"material": "amorphous SiO₂/largely crystalline HfO₂ with an oxide layer of 75% Ba and 25% Pb", "family": "dipole layers between amorphous silica and largely crystalline hafnia", "design": {"dopant": "Pb", "codopant": "Ba", "share": 75}, "added_cations_1e14_per_cm2": {"Ba": 5.44, "Pb": 1.81}, "method": "Learned potentials made this structure. NEP89 quenched the two films, and PET-MAD relaxed them, and then, with every mass set to 25 u, melted the middle of the stack at 5000 K, held it at 3200 K for 4.5 ps, cooled it to 1400 K in 9 ps and then to 100 K, and relaxed it. r²SCAN at 500 eV (PAW, Γ point, dipole correction) then relaxed it for up to 12 steps, towards 0.12 eV/Å. Atoms tagged 0 stayed where the potentials put them, and those tagged 2 moved as one body. The undoped stacks' and crystalline oxides' values were calculated beforehand in the DFT code, with the same PAW files. A threshold shift is the vacuum step of a blank, which is the same stack with a layer of HfO₂, less this stack's.", "check_against_measurements": "This method missed its check: for six elements, differences between mean shifts were 0.32 V off, where 0.25 was allowed and predicting no change gives 0.44. That supports a large change's direction, and not its size. The other quantities are unchecked. No measured shift was compared for Ba. No measured shift was compared for Pb.", "limits": "There is no silicon channel, gate metal or fixed charge, and the layer was put at the interface by hand. The potentials have no explicit long-range electrostatics. PET-MAD's energies favour large dipoles more than r²SCAN's do, so it probably exaggerates differences between layers. The slab's free faces can set its gap. The melt's height is fixed by an assumed volume for each oxide, which the added thickness mostly repeats.", "note": "This is one small glass. Its step scatters from glass to glass by 0.6 to 1.2 V, depending on the layer, so only the mean of many is a prediction. A state's shares are as the DFT code divides it among the atoms, and another division would give other shares.", "zero_of_the_shifts": "The blank only adds HfO₂ to HfO₂, which should shift nothing, yet its vacuum step lies 0.26 ± 0.05 V from that of the stack with no layer, for an unknown cause. So the zero of these shifts is unsure by about that much, and those from the blank were mostly more negative than the measured ones.", "threshold_shift_of_all_cells_V": {"mean": -1.368, "standard_error": 0.085, "cells": 128, "mean_from_the_stack_with_no_layer": -1.103}, "r2SCAN": {"vacuum_step_hafnia_less_silica_eV": -0.149, "slab_gap_eV": 4.032, "highest_filled_state_shares": {"O": 0.95, "Si": 0.0, "Hf": 0.04, "Pb": 0.0, "Ba": 0.01}, "lowest_empty_state_shares": {"O": 0.42, "Si": 0.04, "Hf": 0.03, "Pb": 0.28, "Ba": 0.23}, "threshold_shift_V": -1.19, "largest_force_left_eV_per_angstrom": 0.117, "dopants": {"Ba": {"effective_coordination_number": 4.71, "oxygen_bond_angstrom": 2.675, "share_of_its_oxygens_on_Si": 0.35, "share_of_its_oxygens_on_Hf": 0.65}, "Pb": {"effective_coordination_number": 3.08, "oxygen_bond_angstrom": 2.273, "share_of_its_oxygens_on_Si": 0.71, "share_of_its_oxygens_on_Hf": 0.43}}, "Si_O_Si_bridges": 44, "oxygens_on_one_Si": 8, "O_O_bonds": 0}, "structure_from_the_learned_potentials": {"cell_angstrom": [10.5, 10.5, 30.0], "elements": "O Si O O O O Si O O O Si O O O Si O O Si O Si O Si O O O Si O Si Si O Si Si O O O O Si O O O O O Si O O O O O Si Si Si Si O O O O O O O O Si O O Si Si Si O O Si O Si O Hf O O O Hf Hf Hf O O O Hf Hf O O O Hf Hf O O Hf O O O O Hf O O Hf Hf Hf O O O O O O Hf O Hf O O O O O Hf O Hf Hf O Hf O Hf O O O O O O Hf O Hf O O O O O Hf Hf O O O O Pb O O O Ba O Ba Ba O Ba Ba Ba O O O Pb", "tags": "1010111101100101101110101000101111011100001000010010101001000001011011002222222111221221121211111221122211222111212121212121212122112212121112111111111111111111", "positions_angstrom": [[5.188, 1.261, 13.414], [9.276, 6.598, 8.921], [1.759, 9.905, 10.98], [2.996, 5.014, 5.204], [6.394, 1.791, 11.099], [8.822, 8.634, 16.107], [9.583, 5.306, 11.634], [2.03, 8.475, 15.784], [1.563, 6.036, 6.935], [8.95, 6.326, 10.504], [1.592, 9.66, 12.628], [9.256, 2.443, 7.489], [2.486, 1.594, 8.929], [4.601, 9.496, 11.938], [8.118, 1.306, 7.378], [8.433, 0.057, 10.936], [3.39, 5.76, 12.019], [5.619, 5.34, 8.475], [3.763, 1.029, 10.878], [2.196, 0.883, 10.36], [7.341, 2.761, 13.302], [3.418, 9.474, 7.458], [1.886, 4.452, 13.881], [8.483, 7.932, 8.403], [2.384, 8.315, 13.178], [4.455, 5.193, 5.907], [5.246, 6.572, 5.545], [1.819, 4.564, 6.272], [3.133, 8.262, 14.665], [4.248, 5.209, 7.565], [4.185, 10.459, 13.21], [0.684, 3.269, 10.363], [0.111, 9.674, 13.153], [9.786, 3.834, 11.007], [0.328, 7.123, 8.868], [5.92, 6.337, 12.387], [4.51, 10.13, 10.407], [1.891, 4.023, 11.108], [0.644, 3.569, 8.776], [4.739, 2.2, 7.621], [10.146, 8.079, 6.494], [4.772, 8.794, 6.883], [8.038, 4.102, 13.936], [6.522, 4.073, 7.956], [7.016, 1.912, 6.344], [3.622, 9.763, 9.061], [6.17, 6.789, 8.003], [6.029, 9.989, 9.938], [5.922, 2.996, 6.865], [5.887, 7.631, 6.63], [7.165, 0.644, 10.238], [8.675, 8.676, 6.977], [2.602, 0.376, 13.223], [8.685, 10.321, 7.026], [0.888, 1.739, 10.823], [0.257, 4.085, 6.169], [2.465, 3.141, 6.793], [8.479, 5.273, 12.821], [2.119, 8.528, 7.312], [7.323, 1.287, 8.792], [10.026, 3.853, 7.622], [3.101, 0.407, 6.725], [5.366, 3.873, 5.605], [4.929, 5.313, 11.666], [0.922, 7.451, 7.374], [5.96, 2.427, 12.486], [5.102, 3.771, 12.255], [9.201, 5.213, 8.023], [1.981, 5.039, 12.38], [5.278, 5.281, 10.053], [3.167, 1.871, 7.473], [7.318, 8.254, 6.14], [9.735, 2.503, 23.266], [8.38, 9.507, 24.727], [3.13, 6.002, 24.736], [8.38, 6.002, 24.728], [9.748, 6.002, 23.259], [7.079, 4.25, 24.365], [9.748, 9.504, 23.258], [9.568, 6.164, 21.105], [1.435, 8.255, 19.581], [4.131, 9.354, 21.006], [1.833, 7.752, 24.366], [7.085, 7.753, 24.358], [1.802, 5.856, 20.523], [8.322, 0.767, 22.776], [5.93, 2.505, 24.794], [10.392, 2.785, 18.299], [8.268, 7.815, 20.7], [3.072, 4.245, 22.785], [8.6, 2.814, 17.302], [1.826, 0.755, 24.373], [1.632, 3.023, 19.629], [4.255, 2.609, 21.031], [6.04, 6.074, 17.363], [1.148, 5.89, 17.531], [3.005, 7.621, 20.618], [0.678, 2.503, 24.796], [5.601, 4.25, 22.981], [5.466, 2.602, 19.264], [2.924, 4.159, 20.618], [4.496, 6.003, 23.264], [0.352, 4.25, 22.983], [5.94, 6.008, 24.786], [9.716, 4.528, 19.183], [9.527, 2.572, 21.2], [3.084, 7.755, 22.782], [5.6, 0.757, 22.982], [4.484, 2.504, 23.273], [4.883, 0.746, 18.811], [8.579, 0.785, 20.631], [4.288, 5.958, 21.14], [5.941, 9.501, 24.788], [7.153, 2.242, 20.311], [5.611, 7.754, 22.97], [6.28, 9.204, 17.385], [7.079, 0.756, 24.365], [4.225, 4.371, 19.069], [4.495, 9.504, 23.266], [7.708, 7.627, 17.38], [3.122, 2.506, 24.754], [0.335, 6.363, 19.223], [8.323, 4.244, 22.777], [8.31, 4.282, 20.643], [0.689, 6.006, 24.79], [9.943, 0.954, 19.063], [3.129, 9.506, 24.738], [7.126, 9.842, 20.361], [0.352, 0.757, 22.982], [3.071, 0.766, 22.787], [5.632, 5.986, 19.494], [4.277, 7.596, 19.072], [1.827, 4.25, 24.372], [8.372, 2.505, 24.745], [6.792, 7.67, 19.315], [0.363, 7.754, 22.973], [7.075, 5.948, 20.978], [8.335, 7.755, 22.772], [5.485, 9.378, 19.27], [7.323, 4.342, 17.028], [9.542, 9.485, 21.183], [0.688, 9.5, 24.789], [4.347, 9.48, 14.528], [9.259, 7.727, 18.843], [0.681, 2.44, 14.504], [0.509, 5.904, 12.197], [6.894, 4.344, 19.098], [3.94, 6.863, 14.879], [0.358, 9.558, 17.301], [9.409, 3.798, 14.686], [2.067, 0.606, 20.483], [6.573, 0.781, 16.121], [1.017, 2.503, 16.711], [3.383, 4.894, 16.604], [8.597, 8.663, 12.238], [0.046, 6.422, 15.266], [6.894, 4.687, 14.938], [5.714, 2.953, 17.199], [8.597, 5.898, 16.808], [6.093, 6.936, 14.465]]}, "structure_after_r2SCAN": {"cell_angstrom": [10.5, 10.5, 30.0], "elements": "O Si O O O O Si O O O Si O O O Si O O Si O Si O Si O O O Si O Si Si O Si Si O O O O Si O O O O O Si O O O O O Si Si Si Si O O O O O O O O Si O O Si Si Si O O Si O Si O Hf O O O Hf Hf Hf O O O Hf Hf O O O Hf Hf O O Hf O O O O Hf O O Hf Hf Hf O O O O O O Hf O Hf O O O O O Hf O Hf Hf O Hf O Hf O O O O O O Hf O Hf O O O O O Hf Hf O O O O Pb O O O Ba O Ba Ba O Ba Ba Ba O O O Pb", "tags": "1010111101100101101110101000101111011100001000010010101001000001011011002222222111221221121211111221122211222111212121212121212122112212121112111111111111111111", "positions_angstrom": [[4.954, 1.422, 13.259], [9.276, 6.598, 8.921], [1.664, 9.875, 10.856], [2.996, 5.014, 5.204], [6.171, 2.135, 10.954], [8.951, 9.344, 16.051], [9.528, 5.349, 11.585], [1.994, 8.788, 15.67], [1.563, 6.036, 6.935], [8.867, 6.35, 10.458], [1.464, 9.526, 12.492], [9.256, 2.443, 7.489], [2.486, 1.594, 8.929], [4.469, 9.513, 11.915], [8.118, 1.306, 7.378], [8.245, 0.457, 11.21], [3.278, 5.965, 11.807], [5.619, 5.34, 8.475], [3.656, 1.042, 10.908], [2.108, 0.882, 10.342], [7.088, 2.934, 13.27], [3.418, 9.474, 7.458], [1.868, 4.719, 13.814], [8.483, 7.932, 8.403], [2.347, 8.285, 13.139], [4.455, 5.193, 5.907], [5.246, 6.572, 5.545], [1.819, 4.564, 6.272], [3.122, 8.435, 14.619], [4.248, 5.209, 7.565], [3.999, 10.578, 13.107], [0.644, 3.292, 10.372], [-0.046, 9.256, 12.864], [9.736, 3.875, 10.967], [0.328, 7.123, 8.868], [5.828, 6.532, 12.35], [4.453, 10.172, 10.418], [1.845, 4.024, 11.141], [0.644, 3.569, 8.776], [4.739, 2.2, 7.621], [10.146, 8.079, 6.494], [4.772, 8.794, 6.883], [7.914, 4.232, 13.851], [6.522, 4.073, 7.956], [7.016, 1.912, 6.344], [3.622, 9.763, 9.061], [6.17, 6.789, 8.003], [6.008, 10.158, 10.063], [5.922, 2.996, 6.865], [5.887, 7.631, 6.63], [7.051, 0.923, 10.318], [8.675, 8.676, 6.977], [2.366, 0.329, 13.113], [8.685, 10.321, 7.026], [0.809, 1.745, 10.782], [0.257, 4.085, 6.169], [2.465, 3.141, 6.793], [8.408, 5.358, 12.735], [2.119, 8.528, 7.312], [7.323, 1.287, 8.792], [10.026, 3.853, 7.622], [3.101, 0.407, 6.725], [5.366, 3.873, 5.605], [4.845, 5.508, 11.633], [0.922, 7.451, 7.374], [5.73, 2.63, 12.414], [4.873, 3.984, 12.288], [9.201, 5.213, 8.023], [1.936, 5.197, 12.277], [5.279, 5.343, 10.041], [3.167, 1.871, 7.473], [7.318, 8.254, 6.14], [9.956, 3.071, 23.096], [8.602, 10.075, 24.557], [3.351, 6.57, 24.567], [8.601, 6.57, 24.558], [9.969, 6.57, 23.09], [7.3, 4.818, 24.196], [9.969, 10.072, 23.088], [9.786, 6.731, 20.938], [1.642, 8.794, 19.417], [4.344, 9.909, 20.836], [2.054, 8.32, 24.196], [7.306, 8.321, 24.188], [2.023, 6.404, 20.356], [8.543, 1.335, 22.606], [6.152, 3.073, 24.624], [10.602, 3.349, 18.203], [8.488, 8.364, 20.524], [3.293, 4.813, 22.615], [8.8, 3.341, 17.258], [2.047, 1.323, 24.204], [1.868, 3.61, 19.437], [4.457, 3.16, 20.876], [6.233, 6.604, 17.189], [1.251, 6.33, 17.363], [3.216, 8.172, 20.453], [0.899, 3.071, 24.626], [5.822, 4.818, 22.812], [5.682, 3.133, 19.131], [3.159, 4.732, 20.468], [4.717, 6.571, 23.094], [0.573, 4.818, 22.813], [6.161, 6.576, 24.616], [9.878, 5.094, 19.025], [9.759, 3.144, 21.018], [3.305, 8.323, 22.612], [5.821, 1.325, 22.812], [4.705, 3.072, 23.103], [5.059, 1.291, 18.679], [8.804, 1.34, 20.479], [4.502, 6.513, 20.964], [6.162, 10.069, 24.618], [7.373, 2.81, 20.177], [5.832, 8.322, 22.8], [6.402, 9.717, 17.194], [7.3, 1.324, 24.195], [4.44, 4.904, 18.906], [4.716, 10.072, 23.096], [7.882, 8.182, 17.204], [3.343, 3.074, 24.584], [0.546, 6.878, 19.074], [8.544, 4.812, 22.608], [8.495, 4.829, 20.489], [0.91, 6.574, 24.62], [10.197, 1.506, 18.929], [3.35, 10.074, 24.568], [7.359, 10.427, 20.122], [0.573, 1.325, 22.813], [3.292, 1.334, 22.617], [5.821, 6.547, 19.302], [4.475, 8.155, 18.905], [2.048, 4.818, 24.203], [8.593, 3.073, 24.575], [6.996, 8.235, 19.14], [0.584, 8.322, 22.803], [7.284, 6.514, 20.79], [8.556, 8.323, 22.602], [5.674, 9.93, 19.098], [7.508, 4.842, 16.91], [9.756, 10.04, 21.006], [0.909, 10.068, 24.619], [4.263, 9.658, 14.435], [9.462, 8.213, 18.647], [0.729, 2.753, 14.444], [0.452, 5.991, 12.056], [7.079, 4.887, 18.943], [3.921, 7.052, 14.911], [0.553, 10.047, 17.308], [9.238, 3.749, 14.578], [2.321, 1.178, 20.322], [7.026, 1.28, 16.009], [1.215, 3.081, 16.577], [3.311, 4.99, 16.513], [8.217, 8.707, 11.917], [0.156, 7.009, 14.987], [6.872, 4.969, 14.854], [5.952, 3.417, 17.08], [8.679, 6.468, 16.434], [6.068, 7.184, 14.521]]}, "run_times": ["melt and quench of 2 cells with the learned potential PET-MAD, 64 runs (160 atoms): 2,989 to 5,808 s each on 4 vCPUs (AMD EPYC, Intel Xeon).", "r²SCAN relaxation, 128 runs (160 atoms): 133 to 1,210 s each on 16 vCPUs (AMD EPYC, Intel Xeon).", "HSE06 single point, 4 runs (160 atoms): 426 to 1,100 s each on 16 vCPUs (AMD EPYC, Intel Xeon)."]}